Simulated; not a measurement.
{"formula": "C12H18N2O4", "space_group": "P-1", "property": "Bader charges", "method": {"name": "r²SCAN+rVV10, with Bader's analysis of the density", "program": "our DFT code", "known_error": "In our tests on over 100 crystals, our DFT code's and VASP's mean charges of an element differed by 0.01 e in the median, and by about 0.3 e at most, in perchlorates, where our DFT code's match a calculation with all the electrons."}, "notes": ["Sites are numbered by element in the order of the structure's list, and are given only where an element's atoms differ by 0.05 e or more.", "A Bader charge is not an oxidation state: in a salt it's usually smaller, and in an alloy it also counts how the atoms share the space.", "Our own script averages the atoms' charges, and gives any maximum of the density on a bond between two like atoms of a non-metal or metalloid to those atoms.", "The remaining notes are on the crystal's structure and ground state.", "In a crystal of molecules, the gap in r²SCAN+rVV10 was typically 35 to 45% narrower than by G₀W₀ in our tests."], "caution": "The crystal's structure or ground state is in some doubt; see the notes after the results.", "values": {"mean_charges_e": {"C": 0.41, "H": 0.12, "O": -1.25, "N": -1.09}, "charges_of_unlike_sites_e": {"C1": -0.06, "C2": 0.28, "C3": 1.66, "C4": -0.05, "C5": 0.28, "C6": 0.28, "C7": 0.31, "C8": -0.05, "C9": 1.73, "C10": 0.31, "C11": 0.33, "C12": -0.06, "H1": 0.06, "H2": 0.08, "H3": 0.09, "H4": 0.05, "H5": 0.07, "H6": 0.06, "H7": 0.56, "H8": 0.07, "H9": 0.07, "H10": 0.05, "H11": 0.06, "H12": 0.62, "H13": 0.11, "H14": 0.04, "H15": 0.06, "H16": 0.08, "H17": 0.06, "H18": 0.05}, "mean_basin_volumes_Å3": {"C": 8.4, "H": 5.5, "O": 18.2, "N": 9.1}}, "structure": {"cell": {"a": 8.239, "b": 8.624, "c": 9.117, "alpha": 84.65, "beta": 67.22, "gamma": 79.72}, "sites": [["C", "2i", 0.0348, 0.1844, 0.3157], ["C", "2i", 0.1135, 0.266, 0.6473], ["C", "2i", 0.1469, 0.7577, 0.573], ["C", "2i", 0.1632, 0.2763, 0.261], ["C", "2i", 0.1728, 0.115, 0.8647], ["C", "2i", 0.1791, 0.3972, 0.8397], ["C", "2i", 0.3144, 0.2366, 0.5449], ["C", "2i", 0.3406, 0.2231, 0.1513], ["C", "2i", 0.3415, 0.7416, 0.9995], ["C", "2i", 0.3738, 0.0892, 0.7626], ["C", "2i", 0.3786, 0.3678, 0.7329], ["C", "2i", 0.4701, 0.3131, 0.1063], ["H", "2i", 0.0452, 0.1724, 0.6381], ["H", "2i", 0.0486, 0.3785, 0.6169], ["H", "2i", 0.0645, 0.0634, 0.2777], ["H", "2i", 0.1056, 0.0248, 0.8466], ["H", "2i", 0.1332, 0.3965, 0.3024], ["H", "2i", 0.1121, 0.5086, 0.8095], ["H", "2i", 0.0517, 0.7061, 0.1058], ["H", "2i", 0.1464, 0.1181, 0.991], ["H", "2i", 0.1579, 0.3957, 0.9651], ["H", "2i", 0.3481, 0.1284, 0.4795], ["H", "2i", 0.3524, 0.3347, 0.4608], ["H", "2i", 0.3844, 0.8194, 0.4594], ["H", "2i", 0.3691, 0.1044, 0.107], ["H", "2i", 0.4108, 0.9801, 0.6981], ["H", "2i", 0.4143, 0.4641, 0.646], ["H", "2i", 0.453, 0.0837, 0.8354], ["H", "2i", 0.4412, 0.4307, 0.1525], ["H", "2i", 0.4611, 0.3547, 0.8035], ["O", "2i", 0.1946, 0.6245, 0.5194], ["O", "2i", 0.2317, 0.6545, -0.0026], ["O", "2i", 0.2535, 0.8651, 0.538], ["O", "2i", 0.3016, 0.8625, 0.079], ["N", "2i", 0.0922, 0.2692, 0.8164], ["N", "2i", 0.4195, 0.221, 0.6461]], "relaxed_in": "r²SCAN+rVV10", "starting_structure": "a measured one from the Crystallography Open Database"}, "ground_state": {"method": "r²SCAN+rVV10", "program": "our DFT code", "energy_above_hull_meV_per_atom": 182, "magnetic_order": "none"}, "notes_on_the_results": {"notes": ["The remaining notes are on the crystal's structure and ground state.", "Its volume ends 6% smaller than in the measured structure from which it began. The calculation leaves out thermal and zero-point expansion.", "Another structure of this formula, a measured one (COD 2210806) in space group C2/c, made of separate C₆H₉O₂N molecules, lies 21 meV per atom below the crystal."]}, "run_times": {"this_property": ["Our DFT code, r²SCAN+rVV10 single point with Bader charges (72 atoms, 80 k-points): 65 s on 16 vCPUs (Intel Xeon)."]}}